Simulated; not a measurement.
{"formula": "Cs3PuO4(OH)2·3H2O", "space_group": "C2/c", "property": "effective masses", "method": {"name": "r²SCAN without spin–orbit coupling or phonons, as the bare bands' conductivity masses, averaged over each edge's carriers at 300 K", "program": "The DFT code and BoltzTraP2 26.3.1"}, "notes": ["A carrier's mass is the harmonic mean over directions.", "The distance to the next band is the least at one k-point, among the states within 0.1 eV of the edge.", "A density-of-states mass is that of one band with both spins which would hold as many carriers.", "The moments are held in their order, which a real crystal may have lost at 300 K. Another order, even of nearly the same energy, can halve or double a heavy mass.", "Values are capped at 50 mₑ. A heavier mass is only rough, and the interpolation's noise can make it far too light.", "In reality an actinide's 5f bands are much changed by spin–orbit coupling and by correlation, which are left out, so the figures for any edge that is made of them are only a rough guide.", "Coordinates of k are in the reciprocal axes of the conventional cell.", "The remaining notes are on the crystal's structure and ground state.", "A partly filled 5f shell has several states in r²SCAN, and a calculation can end in one that is up to 0.1 eV per atom above the lowest, with another gap and another ranking of the magnetic orders.", "r²SCAN puts the filled 5f levels of plutonium too high and the empty ones too low, so the real gap may be much wider than r²SCAN's, as it was by 1.5 to 2 eV in our tests of three dioxides.", "With spin–orbit coupling a gap in r²SCAN is usually too narrow, so it needn't be nearer the real one than the gap without.", "r²SCAN can choose the wrong magnetic order, or give one to a crystal that really has none."], "caution": "Some of these results are doubtful; see the notes after them.", "values": {"electron_mass_mₑ": "over 50", "electron_masses_by_direction_mₑ": {"at 26° from c": "over 50", "at 5° from [101]": "over 50", "along b": "over 50"}, "electron_density_of_states_mass_mₑ": 19, "effective_density_of_conduction_states_at_300_K_per_cm3": 2e+21, "conduction_bottom_at": "Γ", "distance_to_the_next_conduction_band_of_its_spin_eV": 0.0, "distance_to_the_conduction_bottom_of_the_other_spin_eV": 0.07, "hole_mass_mₑ": "over 50", "hole_masses_by_direction_mₑ": {"at 19° from the normal to the ab plane": "over 50", "at 19° from a": "over 50", "along b": "over 50"}, "hole_density_of_states_mass_mₑ": 26, "effective_density_of_valence_states_at_300_K_per_cm3": 3.2e+21, "valence_top_at": "zone-boundary point k = (1, 0, 0)", "distance_to_the_next_valence_band_of_its_spin_eV": 0.0, "distance_to_the_valence_top_of_the_other_spin_eV": 0.12}, "structure": {"cell": {"a": 12.56, "b": 11.458, "c": 8.013, "beta": 92}, "sites": [["Cs", "4e", 0, 0.0645, 0.25], ["Cs", "8f", 0.1987, 0.4093, 0.4528], ["Pu", "4c", 0.25, 0.25, 0], ["O", "4e", 0, 0.5204, 0.25], ["O", "8f", 0.0714, 0.1832, 0.5829], ["O", "8f", 0.0782, 0.3424, -0.0067], ["O", "8f", 0.1869, 0.1237, 0.8844], ["O", "8f", 0.2223, 0.1805, 0.2032], ["H", "8f", 0.0137, 0.2419, 0.5644], ["H", "8f", 0.0304, 0.4263, 0.8382], ["H", "8f", 0.0594, 0.3843, 0.0929], ["H", "8f", 0.0971, 0.1875, 0.6986]], "relaxed_in": "r²SCAN", "starting_structure": "a measured one from the Crystallography Open Database"}, "ground_state": {"method": "r²SCAN", "program": "dft", "energy_above_hull_meV_per_atom": 0, "magnetic_order": "ferromagnetic", "kind_of_order_is_decided_in_this_method": false}, "notes_on_the_results": {"notes": ["Electrons, whose edge lies at Γ: 240 mₑ at 26° from c, 410 at 5° from [101] and 450 along b, with a harmonic mean of 340. Their density-of-states mass, that of one band with both spins which would hold as many carriers as all their valleys do, is 18.5 mₑ. At the edge's own wavevector, the next band of its spin lies 0.02 eV higher. Among the states within 0.1 eV of the edge, that vertical distance falls to zero. The other spin's edge lies about 0.07 eV higher.", "The valence band comes within 0.02 eV of its top at Γ too.", "Holes, whose edge lies at the zone-boundary point k = (1, 0, 0): 4100 mₑ at 19° from the normal to the ab plane, 9200 at 19° from a and 15000 along b, with a harmonic mean of 7100. Their band comes within 0.02 eV of that edge at Γ, where the gap counts as direct. Their density-of-states mass, that of one band with both spins which would hold as many carriers as all their valleys do, is 25.5 mₑ. Two bands of one spin meet at the edge, to within 5 meV. The other spin's edge lies about 0.12 eV lower.", "The remaining notes are on the crystal's structure and ground state.", "The ground state's moments on plutonium are the spins alone, without the orbital moments that spin–orbit coupling brings. The real moments on plutonium, and their order, may be quite different, or they may vanish.", "The magnetic order is undecided, since the lowest states are too close to rank with confidence."], "on_the_method": {"known_error": "We have no test on magnets or on bands as narrow as its electrons' and holes', whose masses depend strongly on the functional, and whose real carriers often hop as small polarons."}}, "run_times": {"this_property": ["r²SCAN single point with band energies, 5 runs (42 atoms, 80 k-points, spin-polarised): from 83 s (bands at 1 k-point) to 15 min (bands at 320 k-points) on 16 vCPUs (AMD EPYC), summing to 35 min.", "BoltzTraP2, band interpolation and Boltzmann transport (42 atoms, 25 bands, 49 irreducible k-points): 6 s on 4 vCPUs (Intel Xeon).", "Together these used 9.3 vCPU-hours."]}}